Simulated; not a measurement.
{"formula": "TiGeTe", "space_group": "P4/nmm", "property": "optical response and colour of a metal", "method": {"name": "r²SCAN+rVV10", "program": "dft", "known_error": "In our tests on 21 metals, its reflectance near 633 nm missed the measured one by 4 percentage points in the median, but by 19 to 28 in copper, TiN and AuAl₂, and in an earlier test by 38 in VN."}, "notes": ["The spectrum is that of independent particles, without local fields or spin–orbit coupling. The free electrons' damping isn't calculated, but taken as 0.1 eV. The transitions between bands are smeared by 0.1 eV, and their lifetimes, which would smooth peaks and dips, are left out.", "A reflectance is a flat surface's at normal incidence, and the colour is that of its mirror reflection in daylight. They and ε are means over polarisations. The film is free-standing and has that mean ε, and the sunlight is AM1.5G. The sphere is far smaller than the wavelength, and a value for a range is a mean over photon energy.", "Local fields would change ε most for light polarised perpendicular to its layers.", "The lowest plasmon is taken as the first energy at which ε₁ rises through zero with an ε₂ under 2, or under 5 if that zero is sharp. The strongest peak of energy loss can lie far higher. Over 8 eV ε₁ often grazes zero, so the plasmon can be many eV wide, and another zero could have counted. Its energy hasn't been tested against measurement."], "values": {"unscreened_plasma_energy_of_free_electrons_eV": 2.94, "least_unscreened_plasma_energy_over_polarisations_eV": 1.13, "polarisation_of_plasmon_and_onset": "across c", "lowest_plasmon_eV": 18.05, "interband_onset_eV": null, "reflectance_percent": {"450 nm": 46, "550 nm": 45, "633 nm": 46, "650 nm": 47}, "permittivity_at_633_nm": {"ε1": 10, "ε2": 17}, "interband_ε2": {"0.5 eV": 37, "0.75 eV": 16, "1 eV": 15, "1.25 eV": 13, "1.5 eV": 14, "2 eV": 17, "3 eV": 17, "5 eV": 9.4}, "colour_CIELAB": {"L*": 73, "a*": 0, "b*": -1, "C*": 1}, "sunlight_absorbed_by_an_opaque_piece_percent": 53, "daylight_through_a_10_nm_film_percent": 26, "width_of_hyperbolic_range_eV": 0.0, "absorption_of_a_small_sphere_in_water_um2_per_um3": {"400 to 700 nm": 10, "700 to 1350 nm": 5.2}, "mean_interband_ε2_from_800_to_2500_nm": 16}, "structure": {"origin_choice": 2, "cell": {"a": 3.633, "c": 9.433}, "sites": [["Ti", "2c", 0.25, 0.25, 0.2154], ["Ge", "2a", 0.75, 0.25, 0], ["Te", "2c", 0.25, 0.25, 0.6545]], "relaxed_in": "r²SCAN+rVV10", "starting_structure": "a calculated one from the Open Quantum Materials Database"}, "ground_state": {"method": "r²SCAN+rVV10", "program": "dft", "energy_above_hull_meV_per_atom": 0, "magnetic_order": "none"}, "notes_on_the_results": {"notes": ["The free electrons' plasma energy is 2.94 eV (3.5 across c and 1.1 along c). The plasmon is given for light polarised across c, where the crystal conducts best. That polarisation's ε₁ first rises through zero at 1.00 eV, but with an ε₂ of 18 that is too damped to count as a plasmon. The lowest zero that is sharp, or has little loss, is the plasmon at 18.05 eV.", "Up to 8 eV, the mean ε₂ of the transitions between bands has a local peak of 20 at 3.6 eV. For light polarised across c, the ε₂ of the transitions between bands is already over 1 at 0.3 eV, the lowest energy that is looked at, so no onset is given. A clear window, in which it stays under 1 just above the plasmon, is looked for only where the plasmon lies under 5 eV.", "The absorption of a small sphere of it in water has no strong, clear peak between 0.5 and 5 eV, but rises to 55 μm² per μm³ by 5 eV. The sphere's plasmon needs ε₁ near −3.5 and a small ε₂.", "From 6.33 eV to 7.75 eV, ε₁ is negative for one polarisation and positive for another, and that is the widest of several such stretches. But to count as hyperbolic it has to be larger in size than ε₂ in both, and no such range is 0.05 eV wide. Within that stretch it comes nearest at 7.28 eV, where ε is −2.4 + 5.4i across c and 2.5 + 5.8i along c."]}, "run_times": {"this_property": ["r²SCAN+rVV10 single point with independent-particle optics (6 atoms, 486 k-points, 90 bands, k·p interpolation between the k-points): 52 s on 4 vCPUs (AMD EPYC)."]}}